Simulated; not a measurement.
{"conductor": "OsSi (CsCl type)", "space_group": "Pm-3m (221)", "shape": "a free-standing (110) film", "atoms_in_the_bare_cut's_repeat": "Os11Si11", "nominal_thickness_nm_at_r²SCAN's_lattice": 2.29, "series": ["The (110) films of OsSi (CsCl type)"], "about": "The ballistic conductance counts the channels that are open along the current, with the atoms at rest. It's the most that this perfect periodic structure could pass, with ideal contacts, and isn't a resistivity: a real line conducts far less once it's longer than a mean free path, and roughness can scatter its surface's states most.", "method": "Plane-wave PAW DFT in VASP, in r²SCAN, PBEsol, RPBE and PBEsol+SOC, at 450 eV, with the datasets Si and Os, about 15 Å of vacuum and no dipole correction. The structure is r²SCAN's, and in PBEsol and RPBE it's scaled evenly to that method's own bulk volume, without being relaxed again. PBEsol+SOC adds spin–orbit coupling to PBEsol's converged potential, without further self-consistency. The self-consistent run, which gives the work function, has a Gaussian smearing of 0.06 eV, and k-points that span 60 Å or more. In its fixed potential we took the bands and their slopes at 497 k-points in r²SCAN, on a mesh that is 2 times as fine near the Fermi level. Our own script then continued each level linearly across its cell of that mesh, found the chemical potential at 300 K, and averaged the number of open channels over the electrons' energies. The bulk's values are calculated likewise, along the same direction. The nominal thickness is that of a layer that holds the conductor's atoms at the bulk's mean volume for an atom. The excess energy is at 0 K, over as much of the bulk crystal as its atoms make. 1 fΩ m² is 10⁻¹⁵ Ω m², and one quantum is 77.5 µS.", "structure_found_by": "It's a flat cut through the crystal. It keeps r²SCAN's bulk lattice along its plane, in the shortest repeat. PBEsol relaxed all its atoms, both as cut and from a shaken start with no symmetry. The shaken one ended no lower, to within 7 meV, so r²SCAN then relaxed the other. Longer repeats and other packings weren't searched, so it needn't be the lowest form, and a real film might reconstruct or break up. r²SCAN's relaxation has 0.1 eV of smearing, and k-points that span 40 Å or more. With those it also tried a start with parallel moments and one with mixed signs. No moment of 0.1 μB stayed that lowers the cell by 3 meV, so the final runs start with no spin.", "tests": "Our sums gave free electrons' exact conductance within 1% in one, two and three dimensions, but they can miscount at a node or a small gap, usually upwards, unless the mesh there is very fine. Several metals' bulk conductances are within about 1% of those that a second code, our DFT code, gave by another method, and CoSi's and CuAl2's within 3%. A finer mesh moved most tested bulks' by at most about 1%. In seven films, of Cu, Ru, Mo, NiAl, MoP, CoSi and NbAs, a cutoff of 600 eV, 5 Å more vacuum, denser k-points or a finer mesh for the bands moved r²SCAN's conductance by at most 1.1%, its excess energy by 0.4% and its work function by 0.03 eV (0.7%). ", "lab_check": "The conductance hasn't been checked against measurements. The work functions missed our check, on 24 clean faces of ten elements, in films of 1.5 nm or more, against Derry, Kern and Worth's recommended values (as arXiv:1902.07811 quotes them). On average r²SCAN's were 0.28 eV (5.9%) off, PBEsol's 0.20 eV (4.2%) and RPBE's 0.41 eV (8.7%), mostly too low, where our mark was 5%. Their changes between faces were 38 to 43% off, against a mark of 35%, though about 89% had the right sign.", "results": {"r²SCAN": {"ballistic_conductance_along": {"[001]": {"in_quanta_of_2e2_over_h_per_nm_of_width": 16.2, "per_area_of_the_cross_section_per_fOhm_m2": 0.549, "the_bulk's_per_fOhm_m2": 0.434, "over_the_bulk's": 1.27, "quanta_with_the_chemical_potential_shifted_by_eV": {"-0.2": 18.4, "-0.1": 17.3, "+0.1": 15.5, "+0.2": 15.2}, "conductivity_over_the_bulk's_if_all_states_had_one_lifetime": 0.895}, "[1-10]": {"in_quanta_of_2e2_over_h_per_nm_of_width": 11.9, "per_area_of_the_cross_section_per_fOhm_m2": 0.404, "the_bulk's_per_fOhm_m2": 0.457, "over_the_bulk's": 0.884, "quanta_with_the_chemical_potential_shifted_by_eV": {"-0.2": 15.6, "-0.1": 14.5, "+0.1": 10.7, "+0.2": 10.5}, "conductivity_over_the_bulk's_if_all_states_had_one_lifetime": 0.595}}, "density_of_states_at_the_chemical_potential_per_eV_and_atom_of_the_conductor": 0.244, "the_bulk's_density_of_states": 0.127, "work_function_eV": 5.09, "excess_energy_eV_per_atom": 0.129, "excess_energy_per_nominal_surface_J_m2": 1.86}, "PBEsol": {"lengths_scaled_by": 0.9995, "ballistic_conductance_along": {"[001]": {"in_quanta_of_2e2_over_h_per_nm_of_width": 17.4, "per_area_of_the_cross_section_per_fOhm_m2": 0.59, "the_bulk's_per_fOhm_m2": 0.445, "over_the_bulk's": 1.33, "quanta_with_the_chemical_potential_shifted_by_eV": {"-0.2": 20.1, "-0.1": 18.7, "+0.1": 16.2, "+0.2": 16.7}, "conductivity_over_the_bulk's_if_all_states_had_one_lifetime": 0.941}, "[1-10]": {"in_quanta_of_2e2_over_h_per_nm_of_width": 12.9, "per_area_of_the_cross_section_per_fOhm_m2": 0.439, "the_bulk's_per_fOhm_m2": 0.47, "over_the_bulk's": 0.933, "quanta_with_the_chemical_potential_shifted_by_eV": {"-0.2": 16.6, "-0.1": 15.0, "+0.1": 11.1, "+0.2": 11.5}, "conductivity_over_the_bulk's_if_all_states_had_one_lifetime": 0.573}}, "density_of_states_at_the_chemical_potential_per_eV_and_atom_of_the_conductor": 0.301, "the_bulk's_density_of_states": 0.135, "work_function_eV": 5.14, "excess_energy_eV_per_atom": 0.143, "excess_energy_per_nominal_surface_J_m2": 2.06}, "RPBE": {"lengths_scaled_by": 1.0104, "ballistic_conductance_along": {"[001]": {"in_quanta_of_2e2_over_h_per_nm_of_width": 17.3, "per_area_of_the_cross_section_per_fOhm_m2": 0.581, "the_bulk's_per_fOhm_m2": 0.456, "over_the_bulk's": 1.27, "quanta_with_the_chemical_potential_shifted_by_eV": {"-0.2": 20.3, "-0.1": 18.7, "+0.1": 16.4, "+0.2": 16.7}, "conductivity_over_the_bulk's_if_all_states_had_one_lifetime": 0.913}, "[1-10]": {"in_quanta_of_2e2_over_h_per_nm_of_width": 12.7, "per_area_of_the_cross_section_per_fOhm_m2": 0.426, "the_bulk's_per_fOhm_m2": 0.481, "over_the_bulk's": 0.887, "quanta_with_the_chemical_potential_shifted_by_eV": {"-0.2": 16.8, "-0.1": 15.2, "+0.1": 11.3, "+0.2": 12.2}, "conductivity_over_the_bulk's_if_all_states_had_one_lifetime": 0.551}}, "density_of_states_at_the_chemical_potential_per_eV_and_atom_of_the_conductor": 0.307, "the_bulk's_density_of_states": 0.145, "work_function_eV": 4.92, "excess_energy_eV_per_atom": 0.113, "excess_energy_per_nominal_surface_J_m2": 1.59}, "PBEsol+SOC": {"lengths_scaled_by": 0.9995, "ballistic_conductance_along": {"[001]": {"in_quanta_of_2e2_over_h_per_nm_of_width": 14.7, "per_area_of_the_cross_section_per_fOhm_m2": 0.497, "the_bulk's_per_fOhm_m2": 0.355, "over_the_bulk's": 1.4, "quanta_with_the_chemical_potential_shifted_by_eV": {"-0.2": 18.4, "-0.1": 17.4, "+0.1": 13.3, "+0.2": 13.1}, "conductivity_over_the_bulk's_if_all_states_had_one_lifetime": 0.868}, "[1-10]": {"in_quanta_of_2e2_over_h_per_nm_of_width": 9.89, "per_area_of_the_cross_section_per_fOhm_m2": 0.335, "the_bulk's_per_fOhm_m2": 0.342, "over_the_bulk's": 0.98, "quanta_with_the_chemical_potential_shifted_by_eV": {"-0.2": 14.4, "-0.1": 12.1, "+0.1": 8.8, "+0.2": 8.33}, "conductivity_over_the_bulk's_if_all_states_had_one_lifetime": 0.506}}, "density_of_states_at_the_chemical_potential_per_eV_and_atom_of_the_conductor": 0.298, "the_bulk's_density_of_states": 0.122}}, "agreement_on_the_conductance_per_area": {"[001]": {"range_across_methods_as_percent_of_their_mean": 17, "it_is": "above the bulk's in every method"}, "[1-10]": {"range_across_methods_as_percent_of_their_mean": 26, "it_is": "within 3% of the bulk's in at least one method"}}, "inside_the_film": {"about": "In r²SCAN. The shares of the conductance along [001] weigh each state by its projections on the atoms' spheres, which favour d orbitals.", "layers": 11, "spacings_of_the_top_layers_in_the_bulk_and_here_A": [[2.079, 2.066], [2.079, 2.077], [2.079, 2.079]], "percent_of_the_conductance_by_layer_from_the_top": [["OsSi", 18.8], ["OsSi", 8.4], ["OsSi", 7.7], ["OsSi", 6.2], ["OsSi", 6.0], ["OsSi", 6.1], ["OsSi", 6.0], ["OsSi", 6.2], ["OsSi", 7.7], ["OsSi", 8.4], ["OsSi", 18.8]]}, "structure_in_r²SCAN": {"repeat_A": [[2.9396, 0.0, 0.0], [0.0, 4.1573, 0.0]], "currents'_directions": {"[001]": [1.0, 0.0, 0.0], "[1-10]": [0.0, 1.0, 0.0]}, "atoms_A": [["Os", 2.94, 2.079, 7.59], ["Si", 1.47, 0.0, 7.445], ["Os", 2.94, 0.0, 9.63], ["Si", 1.47, 2.079, 9.539], ["Os", 2.94, 2.079, 11.674], ["Si", 1.47, 0.0, 11.649], ["Os", 2.94, 0.0, 13.753], ["Si", 1.47, 2.079, 13.727], ["Os", 2.94, 2.079, 15.825], ["Si", 1.47, 0.0, 15.815], ["Os", 2.94, 0.0, 17.9], ["Si", 1.47, 2.079, 17.9], ["Os", 2.94, 2.079, 19.975], ["Si", 1.47, 0.0, 19.985], ["Os", 2.94, 0.0, 22.047], ["Si", 1.47, 2.079, 22.073], ["Os", 2.94, 2.079, 24.126], ["Si", 1.47, 0.0, 24.151], ["Os", 2.94, 0.0, 26.17], ["Si", 1.47, 2.079, 26.261], ["Os", 2.94, 2.079, 28.21], ["Si", 1.47, 0.0, 28.355]]}, "run_times": ["r²SCAN relaxation of a bulk crystal, in VASP, 2 runs (2 atoms): 11 to 23 s each on 16 vCPUs (AMD EPYC, Intel Xeon).", "r²SCAN bands of a bulk crystal, in VASP (2 atoms): 184 s on 16 vCPUs (Intel Xeon).", "PBEsol relaxation of a bulk crystal, in VASP, 2 runs (2 atoms): 5 to 8 s each on 16 vCPUs (AMD EPYC).", "PBEsol bands of a bulk crystal, in VASP (2 atoms): 75 s on 16 vCPUs (AMD EPYC).", "RPBE relaxation of a bulk crystal, in VASP, 2 runs (2 atoms): 6 to 12 s each on 16 vCPUs (AMD EPYC).", "RPBE bands of a bulk crystal, in VASP (2 atoms): 102 s on 16 vCPUs (AMD EPYC).", "PBEsol bands with spin–orbit coupling of a bulk crystal, in VASP (2 atoms): 356 s on 16 vCPUs (AMD EPYC).", "PBEsol relaxation of a film, in VASP, 2 runs (22 atoms): 424 to 898 s each on 16 vCPUs (AMD EPYC, Intel Xeon).", "r²SCAN relaxation of a film, in VASP (22 atoms): 1,086 s on 16 vCPUs (AMD EPYC).", "r²SCAN single point of a film, in VASP, 2 runs (22 atoms): 1,042 to 1,960 s each on 16 vCPUs (AMD EPYC).", "r²SCAN bands of a film, in VASP (22 atoms): 5,862 s on 16 vCPUs (Intel Xeon).", "r²SCAN single point of a bulk crystal, in VASP (2 atoms): 52 s on 16 vCPUs (AMD EPYC).", "PBEsol bands of a film, in VASP (22 atoms): 3,226 s on 16 vCPUs (Intel Xeon).", "PBEsol single point of a bulk crystal, in VASP (2 atoms): 32 s on 16 vCPUs (Intel Xeon).", "RPBE bands of a film, in VASP (22 atoms): 3,643 s on 16 vCPUs (AMD EPYC).", "RPBE single point of a bulk crystal, in VASP (2 atoms): 55 s on 16 vCPUs (Intel Xeon).", "PBEsol bands with spin–orbit coupling of a film, in VASP (22 atoms): 6,289 s on 16 vCPUs (AMD EPYC)."]}